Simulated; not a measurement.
{"material": "amorphous SiO₂/largely crystalline HfO₂ with an oxide layer of 75% Zr and 25% Dy", "family": "dipole layers between amorphous silica and largely crystalline hafnia", "design": {"dopant": "Dy", "codopant": "Zr", "share": 75}, "added_cations_1e14_per_cm2": {"Dy": 1.81, "Zr": 5.44}, "method": "Learned potentials made this structure. NEP89 quenched the two films, and PET-MAD relaxed them, and then, with every mass set to 25 u, melted the middle of the stack at 5000 K, held it at 3200 K for 4.5 ps, cooled it to 1400 K in 9 ps and then to 100 K, and relaxed it. r²SCAN in our DFT code at 500 eV (PAW, Γ point, dipole correction) then relaxed it for up to 12 steps, towards 0.12 eV/Å. Atoms tagged 0 stayed where the potentials put them, and those tagged 2 moved as one body. The undoped stacks' and crystalline oxides' values were calculated beforehand in our DFT code, with the same PAW files. A threshold shift is the vacuum step of a blank, which is the same stack with a layer of HfO₂, less this stack's. The learned potential is poor for open 4f shells, so it melted Y in place of Dy, and only the DFT relaxation tells the two apart. There Dy is trivalent, with its 4f electrons held in the core, so their levels are left out of the gap.", "check_against_measurements": "This method missed its check: for six elements, differences between mean shifts were 0.32 V off, where 0.25 was allowed and predicting no change gives 0.44. That supports a large change's direction, and not its size. The other quantities are unchecked. Measured with Dy alone, in other stacks: about −0.25 V from a 1 nm cap, of which an unknown share reached the interface (Van Elshocht et al., Journal of Vacuum Science and Technology B 27, 209, 2009). No measured shift was compared for Zr.", "limits": "There is no silicon channel, gate metal or fixed charge, and the layer was put at the interface by hand. The potentials have no explicit long-range electrostatics. PET-MAD's energies favour large dipoles more than r²SCAN's do, so it probably exaggerates differences between layers. The slab's free faces can set its gap. The melt's height is fixed by an assumed volume for each oxide, which the added thickness mostly repeats.", "note": "This is one small glass. Its step scatters from glass to glass by 0.6 to 1.2 V, depending on the layer, so only the mean of many is a prediction. A state's shares are as our DFT code divides it among the atoms, and another division would give other shares.", "caution": "Some of these results are doubtful; see the notes after them.", "zero_of_the_shifts": "The blank only adds HfO₂ to HfO₂, which should shift nothing, yet its vacuum step lies 0.26 ± 0.05 V from that of the stack with no layer, for an unknown cause. So the zero of these shifts is unsure by about that much, and those from the blank were mostly more negative than the measured ones. This layer's mean shift is negative from the blank and positive from the stack with no layer, so the calculation doesn't show which way it moves a threshold.", "threshold_shift_of_all_cells_V": {"mean": -0.199, "standard_error": 0.063, "cells": 128, "mean_from_the_stack_with_no_layer": 0.065}, "r2SCAN": {"vacuum_step_hafnia_less_silica_eV": -1.856, "slab_gap_eV": 3.931, "highest_filled_state_shares": {"O": 0.94, "Si": 0.0, "Hf": 0.04, "Zr": 0.01, "Dy": 0.0}, "lowest_empty_state_shares": {"O": 0.41, "Si": 0.0, "Hf": 0.59, "Zr": 0.0, "Dy": 0.0}, "threshold_shift_V": 0.567, "largest_force_left_eV_per_angstrom": 0.098, "dopants": {"Dy": {"effective_coordination_number": 5.93, "oxygen_bond_angstrom": 2.297, "share_of_its_oxygens_on_Si": 0.29, "share_of_its_oxygens_on_Hf": 0.64}, "Zr": {"effective_coordination_number": 4.84, "oxygen_bond_angstrom": 2.063, "share_of_its_oxygens_on_Si": 0.35, "share_of_its_oxygens_on_Hf": 0.54}}, "Si_O_Si_bridges": 41, "oxygens_on_one_Si": 14, "O_O_bonds": 0}, "structure_from_the_learned_potentials": {"cell_angstrom": [10.5, 10.5, 29.0], "elements": "O O O Si O Si Si Si Si O O O Si O O Si O O Si O Si O O Si O Si O Si O Si O O O O O Si O O Si O Si O O O O O O Si O O O O O O O Si O Si Si Si Si O Si O O O O O Si O O O O Hf O Hf Hf O O O O O O O O O Hf Hf O O O Hf O Hf O O O O Hf O Hf O O O Hf O Hf Hf O O O O Hf Hf Hf O Hf Hf O Hf O O O Hf Hf Hf O O O Hf O Hf O O O O O O O O Hf O O O O O O Zr O O Zr O Zr O O O O Zr Zr Dy O O O Zr O Dy O", "tags": "10100111100101111100001100001000111111010101001000010001111010110101010022122122122221112121112222212211211121221221111211112212122111212111122211111111111111111111111", "positions_angstrom": [[3.128, 5.68, 9.623], [8.64, 5.703, 7.468], [1.979, 9.89, 9.29], [5.654, 4.928, 6.659], [6.681, 10.021, 8.768], [5.757, 0.806, 9.023], [9.809, 2.782, 15.374], [5.341, 7.315, 11.345], [1.79, 4.929, 9.143], [6.353, 4.644, 8.105], [8.553, 8.902, 7.35], [9.848, 2.891, 11.283], [1.719, 0.686, 8.45], [7.924, 0.518, 11.942], [1.843, 4.756, 13.773], [9.104, 10.017, 11.446], [4.381, 0.145, 9.619], [3.003, 10.312, 11.875], [2.967, 1.622, 5.88], [2.766, 3.223, 5.569], [8.082, 9.222, 8.848], [2.188, 3.916, 7.938], [8.082, 7.708, 9.628], [0.925, 2.701, 10.879], [8.873, 7.211, 5.321], [7.969, 4.474, 8.315], [9.904, 9.843, 5.309], [2.728, 4.519, 6.523], [8.931, 3.528, 16.545], [0.227, 0.651, 5.85], [0.451, 7.987, 6.691], [4.494, 1.259, 5.387], [7.451, 3.235, 12.011], [9.085, 10.056, 9.802], [8.323, 4.488, 9.834], [3.535, 7.187, 9.27], [1.269, 1.783, 9.593], [6.785, 6.625, 11.61], [8.563, 2.838, 5.927], [5.431, 8.841, 11.93], [8.208, 5.837, 5.898], [6.408, 1.778, 10.132], [2.876, 1.287, 7.474], [8.86, 8.409, 11.949], [8.455, 3.114, 7.541], [5.592, 3.574, 5.793], [4.297, 6.423, 12.217], [9.53, 8.482, 6.137], [0.432, 0.506, 7.466], [6.58, 5.996, 5.85], [1.726, 0.815, 5.188], [3.072, 8.188, 10.483], [4.114, 5.325, 6.784], [0.811, 6.047, 8.477], [7.326, 1.817, 5.512], [8.236, 7.125, 11.164], [3.468, 8.567, 14.055], [3.189, 9.81, 10.357], [6.996, 6.469, 15.71], [1.43, 6.865, 7.225], [6.848, 1.722, 11.711], [1.761, 5.754, 6.074], [8.694, 4.023, 11.324], [1.18, 4.246, 10.42], [8.563, 4.352, 5.242], [5.84, 5.348, 16.018], [5.712, 1.647, 7.626], [5.125, 7.254, 9.673], [5.797, 2.002, 6.055], [9.089, 5.653, 11.826], [2.737, 7.598, 7.855], [9.898, 2.016, 5.546], [8.23, 3.167, 21.998], [9.704, 10.166, 23.383], [1.862, 4.782, 20.187], [9.706, 3.166, 23.383], [1.867, 8.416, 22.28], [6.212, 7.859, 15.446], [0.5, 4.914, 23.751], [2.98, 6.666, 21.995], [0.382, 3.329, 18.397], [5.701, 6.668, 21.801], [8.559, 1.417, 23.812], [3.308, 4.916, 23.809], [8.228, 6.669, 21.999], [4.152, 1.93, 19.601], [9.716, 3.279, 20.015], [4.236, 5.546, 17.21], [0.499, 8.417, 23.754], [6.179, 2.302, 17.478], [5.7, 10.166, 21.802], [5.121, 7.187, 19.785], [1.636, 1.368, 20.157], [1.411, 7.548, 16.527], [0.453, 3.165, 21.795], [5.748, 1.416, 23.758], [2.982, 3.166, 21.995], [8.559, 8.418, 23.812], [4.454, 3.165, 23.385], [7.852, 3.644, 19.304], [7.117, 1.417, 22.287], [3.306, 1.417, 23.808], [7.883, 6.48, 17.204], [3.766, 3.632, 17.646], [7.118, 4.917, 22.285], [9.479, 1.208, 15.64], [0.989, 6.579, 19.62], [0.341, 10.195, 19.732], [0.451, 10.165, 21.796], [5.2, 5.147, 19.23], [0.451, 6.667, 21.796], [8.56, 4.919, 23.811], [9.482, 5.249, 17.439], [7.115, 8.418, 22.288], [1.869, 4.914, 22.28], [9.408, 1.358, 19.79], [5.867, 3.146, 19.272], [4.976, 0.097, 19.743], [10.476, 0.012, 17.825], [4.451, 10.166, 23.386], [4.922, 10.31, 17.772], [3.956, 2.738, 14.942], [1.524, 8.47, 20.154], [2.22, 2.755, 14.049], [1.868, 1.416, 22.279], [9.704, 6.667, 23.383], [9.411, 8.843, 19.95], [5.748, 4.915, 23.756], [2.096, 0.662, 14.425], [4.451, 6.665, 23.386], [5.703, 3.165, 21.801], [1.039, 0.403, 16.185], [2.516, 1.388, 17.358], [3.167, 6.535, 15.697], [3.306, 8.416, 23.807], [6.858, 8.092, 19.981], [0.499, 1.417, 23.751], [6.628, 1.304, 20.08], [2.596, 9.128, 16.826], [9.745, 5.431, 19.446], [2.301, 2.802, 18.868], [2.979, 10.166, 21.996], [8.228, 10.167, 21.999], [5.747, 8.416, 23.76], [4.152, 8.8, 20.102], [0.511, 9.05, 15.396], [10.389, 7.328, 17.917], [2.934, 6.472, 13.642], [9.692, 3.676, 14.02], [5.576, 1.326, 12.606], [4.444, 1.682, 16.556], [1.025, 7.151, 13.379], [10.096, 5.663, 13.955], [7.717, 9.772, 17.621], [8.238, 6.141, 14.678], [4.963, 7.391, 17.789], [4.931, 0.101, 15.211], [8.317, 8.228, 18.502], [4.602, 10.155, 13.177], [8.349, 1.272, 17.734], [1.838, 2.379, 12.142], [0.006, 10.429, 12.025], [0.93, 2.669, 15.628], [4.56, 8.858, 16.271], [2.35, 6.413, 18.109], [1.313, 9.42, 13.315], [0.211, 5.786, 15.899]]}, "structure_after_r2SCAN": {"cell_angstrom": [10.5, 10.5, 29.0], "elements": "O O O Si O Si Si Si Si O O O Si O O Si O O Si O Si O O Si O Si O Si O Si O O O O O Si O O Si O Si O O O O O O Si O O O O O O O Si O Si Si Si Si O Si O O O O O Si O O O O Hf O Hf Hf O O O O O O O O O Hf Hf O O O Hf O Hf O O O O Hf O Hf O O O Hf O Hf Hf O O O O Hf Hf Hf O Hf Hf O Hf O O O Hf Hf Hf O O O Hf O Hf O O O O O O O O Hf O O O O O O Zr O O Zr O Zr O O O O Zr Zr Dy O O O Zr O Dy O", "tags": "10100111100101111100001100001000111111010101001000010001111010110101010022122122122221112121112222212211211121221221111211112212122111212111122211111111111111111111111", "positions_angstrom": [[3.13, 5.697, 9.632], [8.64, 5.703, 7.468], [2.013, 9.891, 9.28], [5.654, 4.928, 6.659], [6.681, 10.021, 8.768], [5.794, 0.829, 9.018], [9.944, 3.076, 15.324], [5.399, 7.377, 11.29], [1.798, 4.939, 9.134], [6.353, 4.644, 8.105], [8.553, 8.902, 7.35], [9.87, 2.921, 11.31], [1.719, 0.686, 8.45], [7.911, 0.574, 11.939], [1.892, 4.973, 13.667], [9.099, 10.086, 11.424], [4.412, 0.191, 9.609], [3.062, 10.381, 11.837], [2.967, 1.622, 5.88], [2.766, 3.223, 5.569], [8.082, 9.222, 8.848], [2.188, 3.916, 7.938], [8.116, 7.722, 9.616], [0.935, 2.722, 10.865], [8.873, 7.211, 5.321], [7.969, 4.474, 8.315], [9.904, 9.843, 5.309], [2.728, 4.519, 6.523], [9.115, 3.845, 16.513], [0.227, 0.651, 5.85], [0.451, 7.987, 6.691], [4.494, 1.259, 5.387], [7.485, 3.31, 12.004], [9.072, 10.09, 9.787], [8.366, 4.497, 9.826], [3.544, 7.2, 9.264], [1.263, 1.778, 9.596], [6.829, 6.676, 11.589], [8.563, 2.838, 5.927], [5.502, 8.92, 11.83], [8.208, 5.837, 5.898], [6.474, 1.827, 10.086], [2.876, 1.287, 7.474], [8.878, 8.479, 11.934], [8.455, 3.114, 7.541], [5.592, 3.574, 5.793], [4.366, 6.513, 12.194], [9.53, 8.482, 6.137], [0.432, 0.506, 7.466], [6.58, 5.996, 5.85], [1.726, 0.815, 5.188], [3.113, 8.216, 10.483], [4.114, 5.325, 6.784], [0.811, 6.047, 8.477], [7.326, 1.817, 5.512], [8.282, 7.175, 11.155], [3.538, 8.758, 14.023], [3.237, 9.839, 10.331], [7.126, 6.851, 15.675], [1.43, 6.865, 7.225], [6.877, 1.812, 11.67], [1.761, 5.754, 6.074], [8.746, 4.083, 11.328], [1.158, 4.264, 10.393], [8.563, 4.352, 5.242], [5.98, 5.73, 16.004], [5.712, 1.647, 7.626], [5.144, 7.274, 9.629], [5.797, 2.002, 6.055], [9.143, 5.736, 11.784], [2.737, 7.598, 7.855], [9.898, 2.016, 5.546], [8.485, 3.608, 21.936], [9.959, 10.607, 23.32], [2.064, 5.245, 20.15], [9.961, 3.607, 23.321], [2.122, 8.857, 22.217], [6.346, 8.244, 15.405], [0.755, 5.355, 23.688], [3.235, 7.107, 21.933], [0.612, 3.72, 18.346], [5.956, 7.109, 21.739], [8.814, 1.858, 23.749], [3.562, 5.357, 23.747], [8.483, 7.11, 21.937], [4.398, 2.275, 19.548], [9.962, 3.681, 19.974], [4.365, 5.911, 17.179], [0.754, 8.858, 23.691], [6.371, 2.635, 17.384], [5.954, 10.607, 21.74], [5.367, 7.58, 19.733], [1.87, 1.761, 20.094], [1.526, 7.822, 16.416], [0.708, 3.606, 21.733], [6.003, 1.857, 23.696], [3.237, 3.607, 21.932], [8.814, 8.859, 23.749], [4.708, 3.606, 23.323], [8.112, 3.985, 19.105], [7.372, 1.858, 22.224], [3.561, 1.858, 23.746], [8.041, 6.884, 17.143], [4.045, 3.966, 17.631], [7.373, 5.358, 22.223], [9.611, 1.513, 15.62], [1.167, 7.0, 19.562], [0.557, 10.582, 19.69], [0.706, 10.606, 21.734], [5.42, 5.532, 19.196], [0.706, 7.108, 21.734], [8.815, 5.36, 23.748], [9.589, 5.576, 17.438], [7.37, 8.859, 22.226], [2.124, 5.356, 22.217], [9.654, 1.761, 19.772], [6.064, 3.541, 19.152], [5.289, 0.476, 19.651], [10.631, 0.349, 17.793], [4.706, 10.607, 23.324], [5.057, 10.679, 17.682], [4.076, 3.073, 14.861], [1.77, 8.889, 20.087], [2.344, 2.992, 13.957], [2.123, 1.858, 22.217], [9.959, 7.108, 23.32], [9.646, 9.206, 19.913], [6.003, 5.357, 23.693], [2.206, 0.911, 14.371], [4.706, 7.106, 23.323], [5.958, 3.606, 21.739], [1.182, 0.691, 16.133], [2.705, 1.744, 17.258], [3.236, 6.712, 15.634], [3.561, 8.857, 23.745], [7.096, 8.495, 19.884], [0.754, 1.858, 23.688], [6.896, 1.736, 19.997], [2.705, 9.433, 16.741], [9.929, 5.808, 19.429], [2.521, 3.111, 18.748], [3.234, 10.608, 21.933], [8.483, 10.608, 21.936], [6.002, 8.857, 23.698], [4.436, 9.212, 20.079], [0.599, 9.356, 15.366], [10.551, 7.678, 17.85], [3.004, 6.667, 13.592], [9.755, 3.948, 13.969], [5.572, 1.468, 12.535], [4.647, 2.016, 16.433], [1.1, 7.406, 13.405], [10.16, 5.934, 13.907], [7.835, 10.224, 17.657], [8.32, 6.488, 14.607], [5.082, 7.752, 17.751], [5.002, 0.384, 15.108], [8.565, 8.67, 18.407], [4.699, 10.248, 13.097], [8.543, 1.725, 17.746], [1.904, 2.471, 12.101], [0.002, 10.541, 11.972], [1.071, 2.963, 15.54], [4.69, 9.218, 16.261], [2.496, 6.775, 18.031], [1.377, 9.666, 13.281], [0.276, 6.082, 15.852]]}, "notes_on_the_results": {"known_limit": "Where our DFT code holds a lanthanide's 4f shell in the core, it uses pslibrary's PAW files with an added f projector. That projector was set by agreement with VASP, so a repeat in VASP isn't wholly independent. "}, "run_times": ["melt and quench of 2 cells with the learned potential PET-MAD, 64 runs (167 atoms): 2,020 to 5,222 s each on 4 vCPUs (AMD EPYC, Intel Xeon).", "r²SCAN relaxation in our DFT code, 128 runs (167 atoms): 122 to 805 s each on 16 vCPUs (AMD EPYC, Intel Xeon).", "HSE06 single point in our DFT code, 4 runs (167 atoms): 458 to 646 s each on 16 vCPUs (AMD EPYC)."]}